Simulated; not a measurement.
{"formula": "Cs3Eu4Cl12", "space_group": "Im-3", "property": "a calculation that gave no result", "of": {"calculation": "harmonic phonons", "settings": {"functional": "r2SCAN", "listed": true}}, "method": {"name": "harmonic phonons, for the crystal as relaxed in r²SCAN+rVV10", "program": "dft"}, "notes": ["The remaining notes are on the crystal's structure and ground state.", "r²SCAN puts Eu's filled 4f levels too high, which narrows the gap of a compound of divalent Eu or closes it, and its volume can be 5% too small.", "Going by its formulas, the lowest mixture of competing phases holds more trivalent Eu than the crystal does. r²SCAN binds that ion too weakly, and so puts the crystal too low against that mixture, by up to about 30 meV per atom.", "Without a U, r²SCAN+rVV10 can turn an insulating oxide or halide with moments into a metal."], "caution": "The crystal's structure or ground state is in some doubt; see the notes after the results.", "structure": {"cell": {"a": 11.059}, "sites": [["Cs", "6b", 0, 0.5, 0.5], ["Eu", "8c", 0.25, 0.25, 0.25], ["Cl", "24g", 0, 0.2378, 0.2804]], "relaxed_in": "r²SCAN+rVV10", "starting_structure": "a guess, made by putting other elements into another crystal's structure, and relaxing or resizing it with learned potentials"}, "ground_state": {"method": "r²SCAN+rVV10", "program": "dft", "energy_above_hull_meV_per_atom": 9, "magnetic_order": "ferromagnetic", "kind_of_order_is_decided_in_this_method": false}, "notes_on_the_results": {"notes": ["It was stopped before it finished.", "The remaining notes are on the crystal's structure and ground state.", "The magnetic order is undecided, since the lowest states are too close to rank with confidence.", "r²SCAN+rVV10 can choose the wrong magnetic order in a metal."]}, "run_times": {"this_calculation": ["r²SCAN+rVV10 single point, 32 runs (spin-polarised): from 26 s (19 atoms, 4×4×4 k-mesh) to 12 min (38 atoms, 108 k-points) on 16 vCPUs, summing to 1.8 h.", "r²SCAN+rVV10 single point, with its SCF unconverged, 12 runs (38 atoms, 108 k-points, spin-polarised): 3.0 to 4.5 h each on 16 vCPUs (Intel Xeon), summing to 49 h.", "r²SCAN+rVV10 single point, unfinished, 6 runs (38 atoms, 108 k-points, spin-polarised): 5.0 h each on 16 vCPUs (Intel Xeon), summing to 30 h.", "Together these used 1288 vCPU-hours."]}}